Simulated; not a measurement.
{"formula": "Fe3Al2Si4", "space_group": "Cmcm", "property": "an error bar on a formation energy", "method": {"name": "BEEF-vdW's ensemble, starting from the crystal as relaxed in r²SCAN", "program": "VASP 6.6.1", "settings": {"compare": "elements"}, "run_in": "BEEF-vdW", "as_run": ["Energies in BEEF-vdW, by VASP. Each spread is one standard deviation over its ensemble of functionals, with the structures and densities held.", "The crystal was relaxed again in BEEF-vdW, without spin, as its ground state had no moments, and its volume grew by 2.5%."], "by_quantity": ["formation energy: BEEF-vdW, with its ensemble's spread"], "in_general": "The crystal, its elements and competing phases are relaxed in BEEF-vdW, which has an ensemble of variants (Wellendorff et al., 2012). All variants are GGAs with the same dispersion, so their spread misses shared errors. Of our 124 nonmagnetic compounds, 65% had a measured enthalpy within one spread. BEEF-vdW's formation enthalpies averaged 0.18 eV per atom too shallow for insulators, 0.12 for carbides, nitrides and borides, and about right for intermetallics. VASP gives the energies, their parts, forces and stresses, and ASE makes the ensemble's members from the parts. Our own scripts step the structures to their minima, take differences between phases, and work out the members' spread and shares."}, "notes": ["Energies in BEEF-vdW, by VASP. Each spread is one standard deviation over its ensemble of functionals, with the structures and densities held.", "It wasn't set against any competing phase."], "values": {"formation_energy_in_BEEF-vdW_in_eV_per_atom": -0.367, "spread_of_the_formation_energy_over_BEEF-vdW's_ensemble_in_eV_per_atom": 0.135}, "structure": {"cell": {"a": 3.626, "b": 12.121, "c": 9.977}, "sites": [["Fe", "4c", 0, 0.1471, 0.25], ["Fe", "8f", 0, 0.35, 0.1258], ["Al", "8f", 0, 0.4425, 0.6097], ["Si", "4c", 0, 0.7585, 0.25], ["Si", "4c", 0, 0.9539, 0.25], ["Si", "8f", 0, 0.1809, 0.0134]], "relaxed_in": "r²SCAN", "starting_structure": "a measured one from the Crystallography Open Database"}, "notes_on_the_results": {"notes": ["The crystal was relaxed again in BEEF-vdW, without spin, as its ground state had no moments, and its volume grew by 2.5%.", "Formation energy: −0.367 eV per atom, with a spread of 0.135, from ferromagnetic bcc Fe (space group Im-3m), fcc Al (space group Fm-3m) and Si (space group Fd-3m)."], "on_the_method": {"uncertainty_of_the_calculation": {"formation energy": "0.13 eV per atom"}}}, "run_times": {"this_calculation": ["VASP, BEEF-vdW single point, 2 runs (18 atoms): 39 s (24 k-points, light settings) and 2.1 min (192 k-points) on 32 vCPUs.", "The learned potential PET-OMat, finite-difference Hessian to precondition DFT's relaxation (18 atoms): 14 s on 4 vCPUs (AMD EPYC).", "VASP, BEEF-vdW relaxation (18 atoms, 96 k-points, 3 steps): 3.6 min on 32 vCPUs (Intel Xeon).", "VASP, BEEF-vdW single point with its error ensemble (18 atoms, 192 k-points): 1.9 min on 32 vCPUs (Intel Xeon).", "VASP, BEEF-vdW single point with its error ensemble, 3 runs: from 16 s (1 atom, 19×19×19 k-mesh) to 33 s (1 atom, 21×21×21 k-mesh, spin-polarised) on 16 vCPUs (AMD EPYC), summing to 74 s.", "Together these used 4.8 vCPU-hours."]}}